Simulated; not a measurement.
{"formula": "La4In5Ge2", "space_group": "P2/m", "property": "optical response and colour of a metal", "method": {"name": "r²SCAN", "program": "dft", "known_error": "In our tests on 21 metals, its reflectance near 633 nm missed the measured one by 4 percentage points in the median, but by 19 to 28 in copper, TiN and AuAl₂, and in an earlier test by 38 in VN."}, "notes": ["The spectrum is that of independent particles, without local fields or spin–orbit coupling. The free electrons' damping isn't calculated, but taken as 0.1 eV. The transitions between bands are smeared by 0.1 eV, and their lifetimes, which would smooth peaks and dips, are left out.", "A reflectance is a flat surface's at normal incidence, and the colour is that of its mirror reflection in daylight. They and ε are means over polarisations. The film is free-standing and has that mean ε, and the sunlight is AM1.5G. The sphere is far smaller than the wavelength, and a value for a range is a mean over photon energy.", "r²SCAN misplaces the f levels of La, so the transitions from or to them are unreliable.", "The lowest plasmon is taken as the first energy at which ε₁ rises through zero with an ε₂ under 2, or under 5 if that zero is sharp. The strongest peak of energy loss can lie far higher. Over 8 eV ε₁ often grazes zero, so the plasmon can be many eV wide, and another zero could have counted. Its energy hasn't been tested against measurement."], "structure": {"cell": {"a": 7.661, "b": 4.633, "c": 8.865, "beta": 92.08}, "sites": [["La", "2m", 0.2646, 0, 0.595], ["La", "2m", 0.2903, 0, 0.1413], ["In", "1b", 0, 0.5, 0], ["In", "2n", 0.0508, 0.5, 0.3384], ["In", "2n", 0.3648, 0.5, 0.8715], ["Ge", "2n", 0.4197, 0.5, 0.3742]], "relaxed_in": "r²SCAN", "starting_structure": "a calculated one from the Alexandria database"}, "values": {"unscreened_plasma_energy_of_free_electrons_eV": 2.9, "least_unscreened_plasma_energy_over_polarisations_eV": 2.59, "polarisation_of_plasmon_and_onset": "in the direction in which the crystal conducts best", "lowest_plasmon_eV": 12.1, "interband_onset_eV": null, "reflectance_percent": {"450 nm": 49, "550 nm": 52, "633 nm": 53, "650 nm": 54}, "permittivity_at_633_nm": {"ε1": -1.2, "ε2": 19}, "interband_ε2": {"0.5 eV": 47, "0.75 eV": 35, "1 eV": 33, "1.25 eV": 27, "1.5 eV": 25, "2 eV": 18, "3 eV": 11, "5 eV": 8.3}, "plasmonic_quality_−ε1/ε2_at_633_nm": 0.06, "colour_CIELAB": {"L*": 77, "a*": 0, "b*": 3, "C*": 3}, "sunlight_absorbed_by_an_opaque_piece_percent": 45, "daylight_through_a_10_nm_film_percent": 26, "width_of_hyperbolic_range_eV": 0.0, "absorption_of_a_small_sphere_in_water_um2_per_um3": {"400 to 700 nm": 17, "700 to 1350 nm": 5.5}, "mean_interband_ε2_from_800_to_2500_nm": 32}, "ground_state": {"method": "r²SCAN", "program": "dft", "energy_above_hull_meV_per_atom": 68, "magnetic_order": "none"}, "notes_on_the_results": {"notes": ["The free electrons' plasma energy is 2.90 eV (3.2 at 25° from a, 2.9 at 23° from c and 2.6 along b). The plasmon is given for light polarised in the direction in which the crystal conducts best. That polarisation's ε₁ first rises through zero at 0.73 eV, but with an ε₂ of 31 that is too damped to count as a plasmon. The lowest zero that is sharp, or has little loss, is the plasmon at 12.10 eV.", "For light polarised in the direction in which the crystal conducts best, the ε₂ of the transitions between bands is already over 1 at 0.3 eV, the lowest energy that is looked at, so no onset is given. A clear window, in which it stays under 1 just above the plasmon, is looked for only where the plasmon lies under 5 eV.", "At 633 nm, by axis, ε is −3.3 + 21i at 25° from c, −1.4 + 21i at 27° from a and 1.3 + 14i along b. Depending on the polarisation, the reflectance runs from 46 to 58%, a contrast of 12 points.", "The absorption of a small sphere of it in water has no strong, clear peak between 0.5 and 5 eV, but rises to 63 μm² per μm³ by 5 eV. The sphere's plasmon needs ε₁ near −3.5 and a small ε₂.", "From 0.49 eV to 4.13 eV, ε₁ is negative for one polarisation and positive for another. But to count as hyperbolic it has to be larger in size than ε₂ in both, and no such range is 0.05 eV wide. Within that stretch it comes nearest at 2.86 eV, where ε is −4.9 + 11i at 38° from c and 4.0 + 9.4i along b."]}, "run_times": {"this_property": ["r²SCAN single point with independent-particle optics (11 atoms, 200 k-points, 100-point k-mesh for the optics, 204 bands, k·p interpolation between the k-points): 53 s on 16 vCPUs (AMD EPYC)."]}}